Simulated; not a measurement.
{"formula": "C14H15BrO4S", "space_group": "P-1", "property": "Bader charges", "method": {"name": "r²SCAN+rVV10, with Bader's analysis of the density", "program": "our DFT code", "known_error": "In our tests on over 100 crystals, our DFT code's and VASP's mean charges of an element differed by 0.01 e in the median, and by about 0.3 e at most, in perchlorates, where our DFT code's match a calculation with all the electrons."}, "notes": ["Sites are numbered by element in the order of the structure's list, and are given only where an element's atoms differ by 0.05 e or more.", "A Bader charge is not an oxidation state: in a salt it's usually smaller, and in an alloy it also counts how the atoms share the space.", "Our own script averages the atoms' charges, and gives any maximum of the density on a bond between two like atoms of a non-metal or metalloid to those atoms.", "The remaining notes are on the crystal's structure and ground state.", "In a crystal of molecules, the gap in r²SCAN+rVV10 was typically 35 to 45% narrower than by G₀W₀ in our tests."], "values": {"mean_charges_e": {"C": 0.18, "H": 0.07, "O": -1.22, "S": 1.38, "Br": -0.1}, "charges_of_unlike_sites_e": {"C1": 0.04, "C2": -0.01, "C3": 0.41, "C4": 1.67, "C5": -0.01, "C6": 0.47, "C7": -0.16, "C8": 0.44, "C9": 0.02, "C10": 0.0, "C11": 0.01, "C12": 0.03, "C13": -0.12, "C14": -0.21, "H1": 0.02, "H2": 0.15, "H3": 0.11, "H4": 0.01, "H5": 0.01, "H6": 0.06, "H7": 0.0, "H8": 0.05, "H9": 0.01, "H10": 0.1, "H11": 0.09, "H12": 0.13, "H13": 0.12, "H14": 0.09, "H15": 0.08, "O1": -1.15, "O2": -1.15, "O3": -1.34, "O4": -1.25}, "mean_basin_volumes_Å3": {"C": 9.2, "H": 6.4, "O": 16.2, "S": 16.8, "Br": 35.6}}, "structure": {"cell": {"a": 8.605, "b": 9.441, "c": 9.815, "alpha": 73.27, "beta": 81.37, "gamma": 64.9}, "sites": [["C", "2i", 0.0276, 0.0843, 0.2637], ["C", "2i", 0.0439, 0.3815, 0.7285], ["C", "2i", 0.1195, 0.9635, 0.7344], ["C", "2i", 0.1433, 0.2006, 0.7481], ["C", "2i", 0.1461, 0.0573, 0.1334], ["C", "2i", 0.1564, 0.4694, 0.6998], ["C", "2i", 0.2627, 0.4788, 0.7836], ["C", "2i", 0.286, 0.6158, 0.5579], ["C", "2i", 0.336, 0.7087, 0.4387], ["C", "2i", 0.351, 0.573, 0.6932], ["C", "2i", 0.4585, 0.7608, 0.457], ["C", "2i", 0.477, 0.622, 0.7112], ["C", "2i", 0.4736, 0.2845, 0.4088], ["C", "2i", 0.4779, 0.2537, 0.9859], ["H", "2i", 0.0264, 0.788, 0.7365], ["H", "2i", 0.0345, 0.6017, 0.1732], ["H", "2i", 0.0455, 0.5716, 0.3571], ["H", "2i", 0.0976, 0.0165, 0.3623], ["H", "2i", 0.079, 0.1407, 0.0373], ["H", "2i", 0.1891, 0.9041, 0.8334], ["H", "2i", 0.1871, 0.9346, 0.1223], ["H", "2i", 0.2105, 0.9387, 0.6451], ["H", "2i", 0.2606, 0.0776, 0.1382], ["H", "2i", 0.2829, 0.7387, 0.3359], ["H", "2i", 0.4318, 0.6885, 0.0506], ["H", "2i", 0.4642, 0.4142, 0.1875], ["H", "2i", 0.5036, 0.8337, 0.3675], ["H", "2i", 0.4883, 0.1724, 0.9223], ["H", "2i", 0.5035, 0.8117, 0.9023], ["O", "2i", 0.0446, 0.1373, 0.7181], ["O", "2i", 0.1693, 0.5514, 0.5619], ["O", "2i", 0.2583, 0.5394, 0.0283], ["O", "2i", 0.2882, 0.1234, 0.7899], ["S", "2i", 0.262, 0.407, 0.9698], ["Br", "2i", 0.3031, 0.2122, 0.3907]], "relaxed_in": "r²SCAN+rVV10", "starting_structure": "a measured one from the Crystallography Open Database"}, "ground_state": {"method": "r²SCAN+rVV10", "program": "our DFT code", "energy_above_hull_meV_per_atom": 223, "magnetic_order": "none"}, "notes_on_the_results": {"notes": ["The remaining notes are on the crystal's structure and ground state.", "Its volume ends 7% smaller than in the measured structure from which it began. The calculation leaves out thermal and zero-point expansion."]}, "run_times": {"this_property": ["Our DFT code, r²SCAN+rVV10 single point with Bader charges (70 atoms, 60 k-points): 66 s on 16 vCPUs (Intel Xeon)."]}}